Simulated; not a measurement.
{"formula": "C13H16N2O2", "space_group": "Cc", "property": "effective masses", "method": {"name": "r²SCAN+rVV10 without spin–orbit coupling or phonons, as the bare bands' conductivity masses, averaged over each edge's carriers at 300 K", "program": "The DFT code and BoltzTraP2 26.3.1"}, "notes": ["A carrier's mass is the harmonic mean over directions.", "The distance to the next band is the least at one k-point, among the states within 0.1 eV of the edge.", "A density-of-states mass gives the effective density of states at 300 K, and can lie under the conductivity mass where a band isn't parabolic.", "Values are capped at 50 mₑ. A heavier mass is only rough, and the interpolation's noise can make it far too light.", "Coordinates of k are in the reciprocal axes of the conventional cell.", "The remaining notes are on the crystal's structure and ground state.", "In a crystal of molecules, the gap in r²SCAN+rVV10 was typically 35 to 45% narrower than by G₀W₀ in our tests."], "structure": {"cell": {"a": 18.077, "b": 5.048, "c": 12.788, "beta": 102.32}, "sites": [["C", "4a", 0, -0.0124, 0], ["C", "4a", 0.0152, 0.1353, 0.6945], ["C", "4a", 0.0848, 0.0574, 0.0197], ["C", "4a", 0.1002, 0.0702, 0.7137], ["C", "4a", 0.1303, 0.106, 0.6117], ["C", "4a", 0.2253, 0.4087, 0.4073], ["C", "4a", 0.2481, 0.4063, 0.3098], ["C", "4a", 0.2576, 0.4107, 0.9849], ["C", "4a", 0.3001, 0.4109, 0.7892], ["C", "4a", 0.3112, 0.2248, 0.967], ["C", "4a", 0.331, 0.2219, 0.866], ["C", "4a", 0.3449, 0.0533, 0.0587], ["C", "4a", 0.474, 0.4724, 0.6026], ["H", "4a", 0.1051, 0.0277, 0.946], ["H", "4a", 0.0919, 0.2688, 0.039], ["H", "4a", 0.1079, 0.1364, 0.2403], ["H", "4a", 0.1264, 0.3163, 0.5893], ["H", "4a", 0.1321, 0.1939, 0.778], ["H", "4a", 0.1904, 0.054, 0.6257], ["H", "4a", 0.1846, 0.2653, 0.4236], ["H", "4a", 0.2269, 0.2575, 0.2499], ["H", "4a", 0.243, 0.4101, 0.0627], ["H", "4a", 0.3197, 0.4154, 0.7149], ["H", "4a", 0.3712, 0.0176, 0.764], ["H", "4a", 0.4015, 0.1553, 0.4647], ["H", "4a", 0.4677, 0.3993, 0.4329], ["H", "4a", 0.4928, 0.2783, 0.9772], ["H", "4a", 0.5068, 0.1534, 0.1755], ["H", "4a", 0.4923, 0.4066, 0.2651], ["O", "4a", 0.3293, 0.0869, 0.1477], ["O", "4a", 0.381, 0.0435, 0.8438], ["N", "4a", 0.394, 0.1348, 0.541], ["N", "4a", 0.4275, 0.297, 0.623]], "relaxed_in": "r²SCAN+rVV10", "starting_structure": "a measured one from the Crystallography Open Database"}, "values": {"electron_mass_mₑ": 3.7, "electron_masses_by_direction_mₑ": {"along b": 1.6, "along c": 6.0, "normal to the bc plane": "over 50"}, "electron_density_of_states_mass_mₑ": 5.1, "effective_density_of_conduction_states_at_300_K_per_cm3": 2.9e+20, "conduction_bottom_at": "zone-boundary point k = (0.5, 0.5, 0)", "distance_to_the_next_conduction_band_eV": 0.0, "hole_mass_mₑ": 30, "hole_masses_by_direction_mₑ": {"along b": 22, "at 2° from the normal to the ab plane": 26, "at 2° from a": "over 50"}, "hole_density_of_states_mass_mₑ": 16, "effective_density_of_valence_states_at_300_K_per_cm3": 1.5e+21, "valence_top_at": "zone-boundary point k = (0.5, 0.5, 0)", "distance_to_the_next_valence_band_eV": 0.0}, "ground_state": {"method": "r²SCAN+rVV10", "program": "dft", "energy_above_hull_meV_per_atom": 169, "magnetic_order": "none"}, "notes_on_the_results": {"notes": ["Electrons, whose edge lies at the zone-boundary point k = (0.5, 0.5, 0): 1.58 mₑ along b, 6.05 along c and 90 normal to the bc plane, with a harmonic mean of 3.70. Their density-of-states mass, with all bands and valleys, is 5.08 mₑ. At the edge's own wavevector, the next band lies 0.12 eV higher. Among the states within 0.1 eV of the edge, that vertical distance falls to zero.", "Holes, whose edge lies at the zone-boundary point k = (0.5, 0.5, 0): 22.1 mₑ along b, 25.6 at 2° from the normal to the ab plane and 68 at 2° from a, with a harmonic mean of 30.4. Their density-of-states mass, with all bands and valleys, is 15.6 mₑ. At the edge's own wavevector, the next band lies 0.05 eV lower. Among the states within 0.1 eV of the edge, that vertical distance falls to zero.", "The remaining notes are on the crystal's structure and ground state.", "Its volume ends 8% smaller than in the measured structure from which it began. The calculation leaves out thermal and zero-point expansion."], "on_the_method": {"known_error": "We have no test on crystals of molecules or on bands as narrow as its electrons' and holes', whose masses depend strongly on the functional, and whose real carriers often hop as small polarons."}}, "run_times": {"this_property": ["r²SCAN+rVV10 single point with band energies, 6 runs (66 atoms, 25 k-points): from 10 s (bands at 1 k-point) to 1.7 min (bands at 320 k-points) on 16 vCPUs, summing to 5.2 min.", "BoltzTraP2, band interpolation and Boltzmann transport (66 atoms, 6 bands, 150 irreducible k-points): 3 s on 4 vCPUs (Intel Xeon).", "Together these used 83 vCPU-minutes."]}}